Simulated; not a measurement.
{"formula": "CsNaNp2Cl8", "space_group": "C2/m", "property": "effective masses", "method": {"name": "r²SCAN+rVV10 without spin–orbit coupling or phonons, as the bare bands' conductivity masses, averaged over each edge's carriers at 300 K", "program": "The DFT code and BoltzTraP2 26.3.1"}, "notes": ["A carrier's mass is the harmonic mean over directions.", "The distance to the next band is the least at one k-point, among the states within 0.1 eV of the edge.", "A density-of-states mass is that of one band with both spins which would hold as many carriers.", "The moments are held in their order, which a real crystal may have lost at 300 K. Another order, even of nearly the same energy, can halve or double a heavy mass.", "Values are capped at 50 mₑ. A heavier mass is only rough, and the interpolation's noise can make it far too light.", "In reality an actinide's 5f bands are much changed by spin–orbit coupling and by correlation, which are left out, so the figures for any edge that is made of them are only a rough guide.", "Coordinates of k are in the reciprocal axes of the conventional cell.", "The remaining notes are on the crystal's structure and ground state.", "A partly filled 5f shell has several states in r²SCAN, and a calculation can end in one that is up to 0.1 eV per atom above the lowest, with another gap and another ranking of the magnetic orders.", "The ground state's moments on neptunium are the spins alone, without the orbital moments that spin–orbit coupling brings. The real moments on neptunium, and their order, may be quite different, or they may vanish.", "r²SCAN puts the filled 5f levels of neptunium too high and the empty ones too low, so the real gap may be much wider than r²SCAN's, as it was by 1.5 to 2 eV in our tests of three dioxides.", "r²SCAN+rVV10 can choose the wrong magnetic order, or give one to a crystal that really has none."], "caution": "Some of these results are doubtful; see the notes after them.", "values": {"electron_mass_mₑ": 15, "electron_masses_by_direction_mₑ": {"along b": 7.1, "at 16° from c": 32, "at 16° from the normal to the bc plane": 35}, "electron_density_of_states_mass_mₑ": 9.5, "effective_density_of_conduction_states_at_300_K_per_cm3": 7.3e+20, "conduction_bottom_at": "near k = (1, 0.37, −0.03)", "distance_to_the_next_conduction_band_of_its_spin_eV": 0.0, "distance_to_the_conduction_bottom_of_the_other_spin_eV": 0.76, "hole_mass_mₑ": 8.3, "hole_masses_by_direction_mₑ": {"along a": 3.9, "along b": 9.6, "normal to the ab plane": "over 50"}, "hole_density_of_states_mass_mₑ": 4.7, "effective_density_of_valence_states_at_300_K_per_cm3": 2.5e+20, "valence_top_at": "Γ", "distance_to_the_next_valence_band_of_its_spin_eV": 0.05, "distance_to_the_valence_top_of_the_other_spin_eV": 2.34}, "structure": {"cell": {"a": 16.576, "b": 4.864, "c": 8.554, "beta": 99.22}, "sites": [["Cs", "2a", 0, 0, 0], ["Na", "2d", 0, 0.5, 0.5], ["Np", "4i", 0.2449, 0, 0.7504], ["Cl", "4i", 0.0819, 0, 0.6525], ["Cl", "4i", 0.228, 0, 0.393], ["Cl", "4i", 0.3122, 0, 0.0797], ["Cl", "4i", 0.411, 0, 0.7427]], "relaxed_in": "r²SCAN+rVV10", "starting_structure": "a calculated one from the Alexandria database"}, "ground_state": {"method": "r²SCAN+rVV10", "program": "dft", "energy_above_hull_meV_per_atom": 64, "magnetic_order": "ferromagnetic", "kind_of_order_is_decided_in_this_method": false}, "notes_on_the_results": {"notes": ["Holes, whose edge lies at Γ: 3.91 mₑ along a, 9.64 along b and 370 normal to the ab plane, with a harmonic mean of 8.29. Their density-of-states mass, that of one band with both spins which would hold as many carriers as all their valleys do, is 4.67 mₑ. At the edge's own wavevector, the next band of its spin lies 0.14 eV lower. Among the states within 0.1 eV of the edge, that vertical distance falls to about 0.05 eV. The other spin's edge lies about 2.34 eV lower.", "The gap of these bands, 1.74 eV, is well under HSE06's, 3.57, so their edges may be other states than the real ones, or have other shapes.", "The remaining notes are on the crystal's structure and ground state.", "The crystal's relaxation moved far from the starting structure.", "The crystal's relaxation began in space group P-1 with 12 atoms in the primitive cell, and ended within 0.03 Å of the higher symmetry of space group C2/m.", "The magnetic order is undecided, since the lowest states are too close to rank with confidence.", "The gap depends on the order: in r²SCAN+rVV10 and on the same k-points, another state, with opposed spins and no net moment, has a gap that is 0.07 eV wider."], "on_the_method": {"known_error": "We have no test on magnets or on bands as narrow as its electrons' and holes', whose masses depend strongly on the functional, and whose real carriers often hop as small polarons."}}, "run_times": {"this_property": ["r²SCAN+rVV10 single point with band energies, 6 runs (12 atoms, 128 k-points, spin-polarised): from 6.4 min (bands at 14 k-points) to 11 min (bands at 300 k-points) on 16 vCPUs (Intel Xeon), summing to 50 min.", "BoltzTraP2, band interpolation and Boltzmann transport (12 atoms, 14 bands, 360 irreducible k-points): 12 s on 4 vCPUs (AMD EPYC).", "Together these used 13 vCPU-hours."]}}